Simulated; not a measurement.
{"formula": "RhSnIrO6", "space_group": "P4_2nm", "property": "orbital make-up of the electronic states", "method": {"name": "r²SCAN, with Löwdin's projections of the states", "program": "our DFT code", "known_error": "In our tests on 61 crystals, our DFT code and VASP agreed within 0.05 eV on a centre and 1 point on a share nine times in ten, but another choice of orbitals often changes a share by 10 to 60% of itself, and typically moves a centre by 0.1 eV, or by 0.3 for an early metal's d and 0.7 for a metal's p."}, "notes": ["Our DFT code projects the states on free atoms' orbitals, made orthogonal by Löwdin's method, and our own script averages over energy, so counts and shares are approximate.", "A shell's centre is the mean energy of the middle 80% of its filled states, over all its element's atoms, and its marks are the means around their 10% and 90% points. Its count includes its share of the bonds, so a formally empty shell has one too.", "What a shell has below the lowest energy that is counted, as in the 2s bands of N, O and F, is left out, so its count can be short.", "Energies are from the Fermi level, and states are counted down to −12 eV, or −17 for Sn 5s. A shell may have gaps between its marks, so its centre is a mean and needn't be a level. Weight in a distant band can pull a mark far out, and the centre too.", "Densities of states are of both spins, and are converged to about 5%, except beside narrow peaks and in dips. Those at the Fermi level are averaged over about 0.1 eV, so beside a steep edge they take in its tail.", "The rest of the states lies in shells that aren't named, such as most elements' outer s, or in no orbital, as between the atoms. Most metals' empty p shells aren't projected on, so their neighbours' counts and shares take in part of that weight.", "These states are calculated without spin–orbit coupling, which would split Ir 5d and Sn 5p.", "The remaining notes are on the crystal's structure and ground state.", "Without a U, r²SCAN can turn an insulating oxide or halide with moments into a metal.", "The magnetic orders were compared without spin–orbit coupling, which is strong on Ir, and can change which is lowest.", "r²SCAN can give a metal moments that are too large, or that the real one lacks, and can choose the wrong order."], "structure": {"cell": {"a": 4.586, "c": 9.5}, "sites": [["Rh", "2a", 0, 0, 0], ["Sn", "2a", 0, 0, 0.3313], ["Ir", "2a", 0, 0, 0.6636], ["O", "4c", 0.1852, 0.1852, 0.8302], ["O", "4c", 0.1932, 0.1932, 0.502], ["O", "4c", 0.199, 0.199, 0.163]], "relaxed_in": "r²SCAN", "starting_structure": "a calculated one from the Alexandria database"}, "values": {"filled_shells": {"Rh 4d": {"electrons_per_atom": 7.1, "centre_eV": -3.0, "lower_mark_eV": -7.0, "upper_mark_eV": -0.6}, "Sn 5s": {"electrons_per_atom": 0.6, "centre_eV": -7.79, "lower_mark_eV": -9.2, "upper_mark_eV": -2.5}, "Sn 5p": {"electrons_per_atom": 0.8, "centre_eV": -5.86, "lower_mark_eV": -7.9, "upper_mark_eV": -2.2}, "Ir 5d": {"electrons_per_atom": 6.5, "centre_eV": -4.0, "lower_mark_eV": -7.6, "upper_mark_eV": -0.7}, "O 2p": {"electrons_per_atom": 4.9, "centre_eV": -4.56, "lower_mark_eV": -7.6, "upper_mark_eV": -1.7}}, "states_at_the_fermi_level_per_eV_per_atom": 0.15, "mean_states_per_eV_per_atom_in_ranges_from_the_fermi_level": {"−1.5 to 0 eV": 0.54, "−0.3 to 0 eV": 0.29, "0 to 0.3 eV": 0.21, "0 to 1.5 eV": 0.17}, "shares_at_the_fermi_level_percent": {"O 2p": 44, "Ir 5d": 31, "Rh 4d": 21, "Sn 5s": 1, "Sn 5p": 1, "the rest": 2}, "states_at_the_fermi_level_per_eV_per_atom_of_its_element": {"Rh 4d": 0.29, "Sn 5s": 0.009, "Sn 5p": 0.009, "Ir 5d": 0.43, "O 2p": 0.1}}, "ground_state": {"method": "r²SCAN", "program": "our DFT code", "energy_above_hull_meV_per_atom": 69, "magnetic_order": "antiferromagnetic"}, "notes_on_the_results": {"notes": ["Within 1.5 eV of the Fermi level the density of states, per eV and atom and averaged over about 0.1 eV, is highest (0.79) at the lower end of that range. Unaveraged, it is under 0.002, as in a gap or a very light band, from about +0.82 to +1.27 eV."]}, "run_times": {"this_property": ["Our DFT code, r²SCAN single point with density of states (36 atoms, 6×6×6 k-mesh, 11×11×11 k-mesh for the density of states, spin-polarised): 3.0 min on 16 vCPUs (AMD EPYC)."]}}